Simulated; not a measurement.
{"title": "H• breaking the Ge–Ge dimer bond of (*Ge)₂(*GeCl)GeCl, on Ge(100)-(2×1), with one Cl on each dimer atom", "sort": "a radical's attack on a dimer bond", "process": "chemical etching, by neutral molecules or atoms in a vacuum, with no ions, light or solvent", "equation": "(*Ge)₂(*GeCl)GeCl + H(g) → (*Ge)₂GeHCl + *GeCl•", "notation": "A star marks an atom that is bound to the rest of the solid, a dot a dangling bond, and (g) one molecule or atom in the gas.", "surface": "Ge(100)-(2×1), with one Cl on each dimer atom.", "molecules": ["H, hydrogen atom"], "series": [{"series": "A radical breaks one of a surface atom's bonds (the surface: Ge(100)-(2×1), with one Cl on each dimer atom; the site: 1; the bond: to *GeCl (a dimer bond); the atom's end groups: Cl; the atom's bonds to the solid: 3; the atom that the radical attacks: the reacting one)", "what_changes": "the etchant", "here": "H"}, {"series": "A radical breaks one of a surface atom's bonds (the etchant: H; the surface: Ge(100)-(2×1), with one Cl on each dimer atom; the site: 1; the atom's end groups: Cl; the atom's bonds to the solid: 3; the atom that the radical attacks: the reacting one; the kind of bond: one to the solid)", "what_changes": "the bond", "here": "to *GeCl (a dimer bond)"}, {"series": "A radical breaks one of a surface atom's bonds (the etchant: H; the atom's end groups: Cl; the atom's bonds to the solid: 3; the atom that the radical attacks: the reacting one; the kind of bond: one to the solid)", "what_changes": "the surface and its site, and where an atom has unlike bonds the one that breaks", "here": "Ge(100)-(2×1), with one Cl on each dimer atom; site 1; (*Ge)₂(*GeCl)GeCl; bond to *GeCl (a dimer bond)"}, {"series": "A radical breaks one of a surface atom's bonds (the etchant: H; the surface: Ge(100)-(2×1), with one Cl on each dimer atom; the site: 1; the atom's end groups at first: Cl; the atom that the radical attacks: the reacting one; the kind of bond: one to the solid; the earlier steps' gas: Cl₂)", "what_changes": "the number of earlier steps on that atom, and where an atom has unlike bonds the one that breaks", "here": "0, (*Ge)₂(*GeCl)GeCl, bond to *GeCl (a dimer bond)"}, {"series": "A radical breaks one of a surface atom's bonds (the etchant: H; the surface: Ge(100)-(2×1), with one X on each dimer atom; the site: 1; the bond: to *GeX (a dimer bond); the atom's end groups: X; the atom's bonds to the solid: 3; the atom that the radical attacks: the reacting one)", "what_changes": "the halogen X", "here": "Cl"}], "method": {"slab": "The slab was cut from the bulk crystal, with 7 atomic layers and an H-capped back. The lowest 2 layers and their H are held. For this record DFT relaxed all but the 32 held atoms of the slab's 80 (Ge₅₆H₁₆Cl₈), in a periodic cell of 11.31 by 11.31 Å at 90° (1.28 nm²) that is 27.5 Å high.", "dft": "Plane-wave PAW DFT, with a cutoff of 510 eV (around which the plane waves fade out), a 2×2 mesh of k-points shifted from Γ by 0.5 and 0.5 of a step, Gaussian smearing of 0.01 eV and a dipole correction. Each gas is one molecule in a box, at the same cutoff. Structures were converged on r²SCAN+rVV10's own forces, to 0.03 eV/Å unless a doubt says otherwise, by our optimiser, in which a learned potential only chooses the next point. Each energy is then a single point with a search for lower electronic states, magnetic ones included. The values in HSE06-D3(BJ), rev-vdW-DF2 and RPBE are such single points on r²SCAN+rVV10's structures, and not those methods' own minima or saddles. RPBE has no dispersion term, so can put a state that dispersion binds, as it does a large adsorbed molecule, far too high. The values on a finer k-mesh are single points on the same structures.", "search": "Paths were searched with the potential PET-MAD (PET-MAD-S 1.6, learned from r²SCAN without spin), with D3(BJ) added. From 1 choice of reacting atoms it relaxed 80 poses with the bonds half made, tried to climb from 2 of them to saddles, and drove the bonds from 10 other starts, and found 4 paths, repeats included. The lowest paths, if any, were then tried in DFT. A lower path, or another reaction altogether, may exist. Any barrier between the gas and the path's start wasn't searched for in DFT. Beside those counts, a second search from 23 new starts, with another learned potential, offered DFT one further path. Paths that begin after some other reaction were refused. That was so for 1 of the first search's tries, so another reaction may come first. The lowest product was also sought by a second search, from new starts. Products with no other broken bond were also sought from every side of the bond. The searches for paths gave DFT none of this step. In a further try DFT led the etchant to the bond along 5 open lines, which PET-MAD had helped to choose. On a line, one of the etchant's atoms was held near points 0.2 Å apart while the rest relaxed roughly, and was then let go. Saddles were sought freely from the humps of any line that ended as asked. Of 5 starts, 3 gave the step's new bonds with no other change, and 2 took the etchant to another atom or bond. The path that is given came from that try.", "clusters": "A value “on a cluster” is the slab's in HSE06-D3(BJ), plus the named method's less HSE06-D3(BJ)'s on H13Cl2Ge9, which is cut from each structure around the reacting atoms, with H on its 12 cut bonds. A gas is its own cluster. Those runs are the DFT code's, all-electron and scalar-relativistic, with the functionals in x2c-TZVPPall with added diffuse functions, and with no counterpoise correction. Whatever the cluster leaves out, such as most of a molecule's binding by dispersion, stays the hybrid's. As a test of the cut, the change from r²SCAN+rVV10 to HSE06-D3(BJ) in the reaction energy differs by 0.01 eV between cluster and slab, or 1% of that value.", "zero_point_terms": "They are harmonic, from the vibrations of 9 atoms at and around the reacting bonds, with all the others held.", "warnings": "The optimiser's points go through the program's interface for dynamics, which can warn of a trajectory's energy whenever the search jumps to an unrelated structure. A real change of electronic state at a given structure shows against its single point, and is then listed as a doubt."}, "known_errors": ["For five abstractions of H from silanes and germane by H or Br atoms in the gas, whose measured activation energies are 0.03 to 0.22 eV, r²SCAN+rVV10 and HSE06-D3(BJ) gave no barrier, and CCSD(T) on r²SCAN+rVV10's paths was 67% too low, so all missed our mark. The highest step of one atom's removal didn't predict the measured activation energies of eight whole etches of Si and SiO₂, and missed our mark. Three of those, all by halogens or their atoms, had a stage for which no path to a stable product was found, and the other five were off by 0.8 eV on average (about 80%).", "In a random 44 steps with a whole barrier, a harder search from another seed moved that by a mean 0.04 eV (3%), and lowered no highest saddle by over 0.05 eV, but in two it found only a barrier 0.3 or 0.5 eV (5 or 48%) higher. Of eight with a partial or stray path, it lowered one by 1.05 eV (75% of those barriers' mean). Of 11 with no barrier, it gave a saddle in one. ", "Energies are electronic ones, extrapolated to no smearing, with no zero-point, thermal or entropy terms and no spin–orbit coupling. They hold for this slab and coverage, and the slab's size wasn't varied for this case."], "doubts": ["Semilocal DFT spreads an unpaired electron too widely, which usually lowers a radical's barriers, and can remove them."], "reacting_bonds": {"mechanism_searched": "The radical binds to the reacting Ge atom, and the bond parts. An attack on the bond's other atom is another step.", "site_and_mechanism": "directly", "bonds_to_form": ["Ge49–H81"], "bonds_to_break": ["Ge49–Ge52"]}, "outcome": "No barrier was found along this path. DFT followed it to the reacted state. It starts 0.07 eV below the reactants apart, with the gas's nearest atom 3.0 Å from one of the surface's. The etchant was led in along one line, and was let go 2.0 Å from the atom at which it was aimed. From any point to a later one the energy rose by no more than 0.01 eV. The radical can also rest as the adsorbed complex, and the barrier from that is unknown. A free etchant may well be drawn to another atom first.", "values": [{"quantity": "barrier from the path's start to its end", "definition": "No saddle was found, in r²SCAN+rVV10. The other methods didn't test that.", "eV": {"r²SCAN+rVV10": 0.0}}, {"quantity": "adsorption energy", "definition": "The energy of the adsorbed complex less that of the reactants apart. It's negative where the gas binds, before it reacts. Only places near the reacting sites were searched. Here the adsorbed radical has already lost most of its spin, and so is chemically bound.", "eV": {"r²SCAN+rVV10": -0.54, "HSE06-D3(BJ)": -0.38, "rev-vdW-DF2": -0.68, "RPBE": -0.37, "ωB97M-V on a cluster": null, "r²SCAN+rVV10 on a finer k-mesh": -0.52}, "agreement": "The slab's 3 methods with dispersion agree on the sign, and span 0.30 eV, or 56% of r²SCAN+rVV10's value. RPBE, without dispersion, has the same sign as r²SCAN+rVV10.", "zero_point_term_to_add_eV": {"r²SCAN+rVV10": 0.1}}, {"quantity": "reaction energy", "definition": "The energy of the path's end less that of the reactants apart. It's negative where the step releases energy. The product is the minimum in which this path ends, and may not be the lowest.", "eV": {"r²SCAN+rVV10": -1.46, "HSE06-D3(BJ)": -1.36, "rev-vdW-DF2": -1.56, "RPBE": -1.15, "ωB97M-V on a cluster": -1.5, "r²SCAN+rVV10 on a finer k-mesh": -1.45}, "agreement": "The slab's 3 methods with dispersion agree on the sign, and span 0.20 eV, or 14% of r²SCAN+rVV10's value. RPBE, without dispersion, has the same sign as r²SCAN+rVV10.", "zero_point_term_to_add_eV": {"r²SCAN+rVV10": 0.19}}], "notes": ["A separate search over sites and conformers found no product of this equation alone that lies more than 0.05 eV below this path's.", "ωB97M-V on a cluster gave no energy for the adsorbed complex. A closed shell or a doublet on the cluster can't stand for the slab's spin."], "states": {"about": "All of these are r²SCAN+rVV10's, unless a key names another method. An atom's number is its place in the cell, and a bonded neighbour is any atom within about 1.3 times the sum of the covalent radii, which at a saddle can be a mere contact. Energies count from the surface before the step, with any arriving gas far away. Stiff vibrations are the harmonic ones above 1300 cm⁻¹, of the atoms around the reacting bonds alone. Bader's charges are left out where their basins were doubtful, and on a slab with covalent bonds between like atoms, where their signs can mislead. Löwdin's are on another scale, and are too positive by the electrons that their orbitals miss, as their mean shows. Atoms' moments are Hirshfeld's. A slab's gap and edges are those of the whole thin slab at its k-points, surface states and underside included, so they aren't the material's own. Those points omit Γ, so they can overstate even the slab's gap, and serve only to compare states. The dipole is the whole cell's, and is positive where its positive end is on top.", "in_order": [{"state": "the surface before the step", "is": "a minimum", "lengths_Å": {"Ge49–Ge52": 2.52}, "bonded_neighbours_Å": {"Ge49": "Cl73 2.15, Ge41 2.45, Ge42 2.45, Ge52 2.52", "Ge52": "Cl76 2.15, Ge44 2.45, Ge45 2.45, Ge49 2.52"}, "loewdin_charges_e": {"Ge49": 0.32, "Ge52": 0.32, "mean of all atoms": 0.03}, "gap_eV": {"r²SCAN+rVV10": 1.32, "HSE06-D3(BJ)": 1.74}, "band_edges_from_the_vacuum_eV": {"r²SCAN+rVV10": {"highest_filled": -6.41, "lowest_empty": -5.09}, "HSE06-D3(BJ)": {"highest_filled": -6.68, "lowest_empty": -4.93}}, "dipole_e_Å": -1.13}, {"state": "the arriving gas", "is": "an atom of H", "bonded_neighbours_Å": {"H81": "none"}, "loewdin_charges_e": {"H81": 0.0, "mean of all atoms": 0.0}, "moments_muB": {"molecule": 1.0, "H81": 1.0}}, {"state": "the adsorbed complex", "is": "a minimum off the path, the lowest that was found with the gas whole, which may lie at another site", "energy_eV": -0.54, "lengths_Å": {"H81–Ge49": 1.89, "H81–Ge52": 1.89}, "bonded_neighbours_Å": {"Ge49": "H81 1.89, Cl73 2.15, Ge42 2.45, Ge41 2.51, Ge52 2.59", "Ge52": "H81 1.89, Cl76 2.15, Ge45 2.45, Ge44 2.51, Ge49 2.59", "H81": "Ge49 1.89, Ge52 1.89"}, "loewdin_charges_e": {"Ge49": 0.36, "Ge52": 0.36, "H81": -0.03, "mean of all atoms": 0.03}, "moments_muB": {"cell": 1.0, "H81": 0.19, "Ge41": 0.11, "Ge44": 0.11}, "gap_eV": {"r²SCAN+rVV10": 0.53, "HSE06-D3(BJ)": 0.8}, "dipole_e_Å": -1.12, "other_bonds_since_the_reactants": "Ge52–H81 formed"}, {"state": "the path's start", "is": "no minimum, but the outer end of the line along which the etchant was led", "energy_eV": -0.07, "lengths_Å": {"Ge49–H81": 4.7, "Ge49–Ge52": 2.52}}, {"state": "the path's end", "is": "a minimum", "energy_eV": -1.46, "lengths_Å": {"Ge49–H81": 1.53, "Ge49–Ge52": 3.82}, "stiff_vibrations_per_cm": [2098], "bonded_neighbours_Å": {"Ge49": "H81 1.53, Cl73 2.18, Ge42 2.44, Ge41 2.44", "Ge52": "Cl76 2.16, Ge44 2.45, Ge45 2.45", "H81": "Ge49 1.53"}, "loewdin_charges_e": {"Ge49": 0.4, "Ge52": 0.32, "H81": -0.01, "mean of all atoms": 0.03}, "moments_muB": {"cell": -1.0, "Ge52": -0.41}, "gap_eV": {"r²SCAN+rVV10": 0.76, "HSE06-D3(BJ)": 1.13}, "dipole_e_Å": -1.08}]}, "structures": {"about": "Positions in Å of the reacting groups and the atoms that hold them, with the vacuum along +z. The minima and saddles are r²SCAN+rVV10's. The slab is periodic in its plane, so two bonded atoms may be printed a cell apart.", "the path's start": "Ge41 4.31 4.18 14.01; Ge42 7.13 7.01 14.01; Ge44 7.01 1.48 14.01; Ge45 9.84 4.30 14.01; Ge49 6.18 5.14 15.26; Ge52 7.96 3.35 15.26; Cl73 5.66 5.66 17.28; Cl76 8.48 2.84 17.29; H81 5.50 8.26 18.71", "the path's end": "Ge41 4.29 4.19 14.00; Ge42 7.12 7.02 14.00; Ge44 7.02 1.46 14.00; Ge45 9.85 4.29 14.00; Ge49 5.50 5.81 15.36; Ge52 8.20 3.11 15.37; Cl73 6.38 4.93 17.15; Cl76 9.31 2.00 16.86; H81 4.50 6.82 15.93"}, "run_times": ["search for the step's paths with the learned potential PET-MAD and D3(BJ), 2 runs (81 atoms): 512 to 614 s each on 16 vCPUs (AMD EPYC).", "starts for a second search with the learned potential PET-MAD and D3(BJ), 2 runs (81 atoms): 94 to 162 s each on 8 vCPUs (AMD EPYC, Intel Xeon).", "searches for saddles and their ends with a learned potential, and not DFT, 2 runs (81 atoms): 15 to 100 s each on one shared H100.", "single points on a second search's paths with the learned potential PET-MAD and D3(BJ) (81 atoms): 35 s on 4 vCPUs (AMD EPYC).", "r²SCAN+rVV10 relaxation, with the learned potential PET-MAD choosing the steps, 13 runs (80 to 81 atoms): 46 to 887 s each on 16 vCPUs (AMD EPYC, Intel Xeon).", "r²SCAN+rVV10 single point, with a search for lower electronic states, 16 runs (80 to 81 atoms): 91 to 1,168 s each on 16 vCPUs (AMD EPYC, Intel Xeon).", "r²SCAN+rVV10 relaxation of a molecule in the DFT code, with the learned potential PET-MAD choosing the steps (1 atoms): 36 s on 8 vCPUs (AMD EPYC).", "r²SCAN+rVV10 single point of a molecule in the DFT code, with a search for lower electronic states, 2 runs (1 atoms): 39 to 65 s each on 8 vCPUs (AMD EPYC).", "r²SCAN+rVV10 search for saddles and their ends in the DFT code, with the learned potential PET-MAD choosing the steps, 2 runs (81 atoms): 5,078 to 7,369 s each on 16 vCPUs (AMD EPYC, Intel Xeon).", "search for the lowest product with the learned potential PET-MAD and D3(BJ), 2 runs (81 atoms): 78 to 107 s each on 16 vCPUs (AMD EPYC).", "rev-vdW-DF2 single point of a molecule in the DFT code, with a search for lower electronic states (1 atoms): 11 s on 8 vCPUs (AMD EPYC).", "RPBE single point of a molecule in the DFT code, with a search for lower electronic states (1 atoms): 8 s on 8 vCPUs (AMD EPYC).", "HSE06-D3(BJ) single point of a molecule in the DFT code, with a search for lower electronic states (1 atoms): 8 s on 8 vCPUs (AMD EPYC).", "rev-vdW-DF2 single point, with a search for lower electronic states, 5 runs (80 to 81 atoms): 101 to 401 s each on 16 vCPUs (AMD EPYC).", "RPBE single point, with a search for lower electronic states, 5 runs (80 to 81 atoms): 53 to 307 s each on 16 vCPUs (AMD EPYC, Intel Xeon).", "HSE06-D3(BJ) single point, with a search for lower electronic states, 4 runs (80 to 81 atoms): 20 to 35 s each on one H200.", "r²SCAN+rVV10 single point, with a search for lower electronic states, 4 runs (80 to 81 atoms): 323 to 927 s each on 32 vCPUs (AMD EPYC 9755, Intel Xeon).", "r²SCAN+rVV10 force constants by finite differences in the DFT code, 8 runs (80 to 81 atoms): 542 to 2,101 s each on 16 vCPUs (AMD EPYC, Intel Xeon).", "r²SCAN+rVV10 force constants by finite differences in the DFT code (1 atoms): 29 s on 8 vCPUs (AMD EPYC).", "HSE06-D3(BJ) single point, with a search for lower electronic states (81 atoms): 39 s on one H100.", "search for open lines to the bond with the learned potential PET-MAD and D3(BJ) (81 atoms): 187 s on 16 vCPUs (AMD EPYC).", "r²SCAN+rVV10 search for a direct attack in the DFT code, with the learned potential PET-MAD choosing the steps, 5 runs (81 atoms): 2,622 to 9,421 s each on 16 vCPUs (AMD EPYC, Intel Xeon).", "first guesses at the step's saddles with the learned potential PET-MAD and D3(BJ) (81 atoms): 110 s on 16 vCPUs (Intel Xeon).", "relaxations with a learned potential, and not DFT (81 atoms): 9 s on one shared H100.", "checks of the proposed structures with the learned potential PET-MAD and D3(BJ) (81 atoms): 21 s on 8 vCPUs (AMD EPYC).", "search for an intact product with the learned potential PET-MAD and D3(BJ) (81 atoms): 168 s on 16 vCPUs (Intel Xeon).", "rev-vdW-DF2 single points on 2 structures in the DFT code, with a search for lower electronic states (81 atoms): 527 s on 16 vCPUs (AMD EPYC).", "RPBE single points on 2 structures in the DFT code, with a search for lower electronic states (81 atoms): 495 s on 16 vCPUs (AMD EPYC).", "HSE06-D3(BJ) single points on 2 structures in the DFT code, with a search for lower electronic states (81 atoms): 714 s on 32 vCPUs (AMD EPYC).", "r²SCAN+rVV10 single points on 2 structures in the DFT code, with a search for lower electronic states (81 atoms): 4,995 s on 32 vCPUs (Intel Xeon).", "single points of a molecule or a capped cluster in HSE06-D3(BJ), ωB97M-V, r²SCAN+rVV10, in a triple-zeta basis, in the DFT code, 2 runs (23 to 24 atoms): 15 to 44 s each on 16 vCPUs (AMD EPYC).", "single points of a molecule or a capped cluster in HSE06-D3(BJ), ωB97M-V, r²SCAN+rVV10, in a triple-zeta basis, in the DFT code (1 atoms): 4 s on 8 vCPUs (AMD EPYC)."]}